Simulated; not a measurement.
{"formula": "C6H10Cl4CuN8", "space_group": "P2_1/c", "property": "orbital make-up of the electronic states", "method": {"name": "r²SCAN+rVV10, with Löwdin's projections of the states", "program": "our DFT code", "known_error": "In our tests on 61 crystals, our DFT code and VASP agreed within 0.05 eV on a centre and 1 point on a share nine times in ten, but another choice of orbitals often changes a share by 10 to 60% of itself, and typically moves a centre by 0.1 eV, or by 0.3 for an early metal's d and 0.7 for a metal's p."}, "notes": ["Our DFT code projects the states on free atoms' orbitals, made orthogonal by Löwdin's method, and our own script averages over energy, so counts and shares are approximate.", "A shell's centre is the mean energy of the middle 80% of its filled states, over all its element's atoms, and its marks are the means around their 10% and 90% points. Its count includes its share of the bonds, so a formally empty shell has one too.", "Energies are from the valence-band top, and states are counted down to −12 eV. A shell may have gaps between its marks, so its centre is a mean and needn't be a level. Weight in a distant band can pull a mark far out, and the centre too.", "The shares of the highest filled and the lowest empty state are means over any states that are degenerate with them. Those within 0.3 eV can differ, since a flatter band nearby can outweigh that state.", "The rest of the states lies in shells that aren't named, such as most elements' outer s, or in no orbital, as between the atoms. Most metals' empty p shells aren't projected on, so their neighbours' counts and shares take in part of that weight.", "The remaining notes are on the crystal's structure and ground state.", "Without a U, the gap in r²SCAN+rVV10 of a compound with moments on an open d shell can be several times too narrow.", "r²SCAN+rVV10 can choose the wrong magnetic order, or give one to a crystal that really has none."], "caution": "Some of these results are doubtful; see the notes after them.", "values": {"filled_shells": {"Cu 3d": {"electrons_per_atom": 9.3, "centre_eV": -2.35, "lower_mark_eV": -4.3, "upper_mark_eV": -0.8}, "C 2p": {"electrons_per_atom": 2.6, "centre_eV": -6.02, "lower_mark_eV": -9.3, "upper_mark_eV": -2.8}, "N 2p": {"electrons_per_atom": 2.9, "centre_eV": -5.01, "lower_mark_eV": -9.7, "upper_mark_eV": -2.4}, "H 1s": {"electrons_per_atom": 0.7, "centre_eV": -6.36, "lower_mark_eV": -10.2, "upper_mark_eV": -3.0}, "Cl 3p": {"electrons_per_atom": 5.4, "centre_eV": -2.34, "lower_mark_eV": -5.1, "upper_mark_eV": -1.0}}, "shares_within_0.3_eV_of_the_valence_band_top_percent": {"Cl 3p": 48, "Cu 3d": 30, "N 2p": 14, "C 2p": 1, "the rest": 7}, "shares_within_0.3_eV_of_the_conduction_band_bottom_percent": {"Cu 3d": 55, "Cl 3p": 26, "N 2p": 11, "the rest": 8}, "shares_of_the_highest_filled_state_percent": {"Cl 3p": 61, "Cu 3d": 28, "N 2p": 6, "the rest": 4}, "shares_of_the_lowest_empty_state_percent": {"Cu 3d": 55, "Cl 3p": 26, "N 2p": 11, "C 2p": 1, "the rest": 8}, "other_spins_edge_below_the_valence_band_top_eV": 0.38, "other_spins_edge_above_the_conduction_band_bottom_eV": 2.15, "top_and_bottom_have_opposite_spins": true}, "structure": {"cell": {"a": 13.652, "b": 6.664, "c": 7.116, "beta": 97.52}, "sites": [["Cu", "2a", 0, 0, 0], ["C", "4e", 0.138, 0.1548, 0.5296], ["C", "4e", 0.2811, 0.5797, 0.1173], ["C", "4e", 0.3821, 0.5631, 0.052], ["N", "4e", 0.1255, 0.1501, 0.0479], ["N", "4e", 0.2123, 0.0727, 0.1296], ["N", "4e", 0.2311, 0.114, 0.5996], ["N", "4e", 0.2764, 0.2145, 0.1619], ["H", "4e", 0.085, 0.0458, 0.4677], ["H", "4e", 0.2332, 0.6857, 0.0324], ["H", "4e", 0.2872, 0.626, 0.2654], ["H", "4e", 0.3775, 0.5129, 0.9055], ["H", "4e", 0.431, 0.0348, 0.6437], ["Cl", "4e", 0.067, 0.7111, 0.294], ["Cl", "4e", 0.437, 0.6921, 0.564]], "relaxed_in": "r²SCAN+rVV10", "starting_structure": "a measured one from the Crystallography Open Database"}, "ground_state": {"method": "r²SCAN+rVV10", "program": "our DFT code", "energy_above_hull_meV_per_atom": 335, "magnetic_order": "ferromagnetic", "kind_of_order_is_decided_in_this_method": false}, "notes_on_the_results": {"notes": ["What a shell has below the lowest energy that is counted, as in the 2s bands of N, O and F, is left out, so its count can be short. That limit may run through a band here, so the marks and centres of H 1s may depend on it.", "The remaining notes are on the crystal's structure and ground state.", "The magnetic order is undecided, since the lowest states are too close to rank with confidence."]}, "run_times": {"this_property": ["Our DFT code, r²SCAN+rVV10 single point with density of states (58 atoms, 48 k-points, 288-point k-mesh for the density of states, spin-polarised): 6.6 min on 16 vCPUs (Intel Xeon)."]}}